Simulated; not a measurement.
{"formula": "InSeS", "space_group": "P2_1/c", "property": "phonon spectrum", "method": {"name": "harmonic phonons by finite displacements in r²SCAN+rVV10", "program": "The DFT code for the forces and phonopy 4.13 for the interpolation, with our own scripts for the force constants and sums", "known_error": "In our tests of r²SCAN on insulators without moments, the highest optical frequency at Γ, without any longitudinal shift, was typically 1.3% from the measured one (91 crystals) and the entropy at 298 K 1.2% (62), with nine in ten within about 6 and 4%, but one soft polar mode was 30% too low."}, "notes": ["The force constants are from frozen waves at 8 distinct wavevectors, on a superlattice that is at least 10 Å across.", "The LO–TO splitting is from Born charges and ε∞ found by perturbation theory with r²SCAN.", "The sums over the modes are given whether or not the crystal survives to each temperature, and leave out anharmonicity and thermal expansion.", "An instability between the calculated wavevectors could be missed, as could a weak one to a uniform strain.", "The Debye temperature is that of a Debye spectrum with the same mean frequency, and can lie far from the usual one, which rests on the sound waves.", "Wavevectors q are in the reciprocal axes of the conventional cell.", "The remaining notes are on the crystal's structure and ground state.", "The gap in r²SCAN+rVV10 is typically 20 to 30% too narrow, by our tests."], "caution": "Some of these results are doubtful; see the notes after them.", "structure": {"cell": {"a": 5.402, "b": 8.576, "c": 6.69, "beta": 91.77}, "sites": [["In", "4e", 0.0271, 0.0781, 0.2452], ["Se", "4e", 0.3508, 0.5966, 0.5383], ["S", "4e", 0.1678, 0.1604, 0.5877]], "relaxed_in": "r²SCAN+rVV10", "starting_structure": "a calculated one from the Alexandria database"}, "values": {"has_imaginary_modes": false, "highest_frequency_cm-1": 345, "optical_frequencies_at_gamma_cm-1": [44, 52, 53, 60, 70, 79, 81, 94, 107, 110, 123, 127, 134, 145, 152, 165, 168, 175, 184, 187, 188, 199, 222, 252, 254, 257, 261, 263, 272, 286, 310, 334, 345], "frequencies_at_zone_boundary_cm-1": {"q = (0, 1/2, 0)": [30, 30, 36, 36, 52, 52, 64, 64, 78, 78, 103, 103, 114, 114, 132, 132, 148, 148, 169, 169, 181, 181, 190, 190, 207, 207, 252, 252, 263, 263, 291, 291, 301, 301, 342, 342], "q = (1/2, 1/2, 1/2)": [34, 34, 61, 61, 65, 65, 80, 80, 87, 87, 95, 95, 96, 96, 129, 129, 142, 142, 166, 166, 196, 196, 197, 197, 201, 201, 250, 250, 257, 257, 271, 271, 298, 298, 338, 338], "q = (0, 0, 1/2)": [34, 34, 46, 46, 57, 57, 70, 70, 86, 86, 98, 98, 104, 104, 123, 123, 152, 152, 168, 168, 177, 177, 187, 187, 216, 216, 240, 240, 262, 262, 276, 276, 315, 315, 337, 337], "q = (1/2, 0, 1/2)": [39, 39, 61, 61, 63, 63, 76, 76, 86, 86, 92, 92, 99, 99, 129, 129, 143, 143, 171, 171, 180, 180, 197, 197, 213, 213, 244, 244, 260, 260, 279, 279, 301, 301, 334, 334], "q = (0, 1/2, 1/2)": [40, 40, 49, 49, 56, 56, 74, 74, 83, 83, 99, 99, 102, 102, 120, 120, 153, 153, 170, 170, 182, 182, 197, 197, 204, 204, 254, 254, 262, 262, 264, 264, 319, 319, 337, 337], "q = (1/2, 0, 0)": [44, 47, 48, 52, 60, 65, 71, 74, 82, 84, 84, 97, 104, 109, 121, 125, 143, 148, 164, 164, 179, 181, 191, 199, 216, 217, 249, 251, 255, 266, 271, 276, 278, 314, 333, 341], "q = (1/2, 1/2, 0)": [46, 46, 54, 54, 62, 62, 71, 71, 84, 84, 92, 92, 111, 111, 117, 117, 144, 144, 164, 164, 187, 187, 195, 195, 207, 207, 253, 253, 257, 257, 268, 268, 303, 303, 338, 338]}, "dispersion_cm-1": {"(ζ, 0, 0)": {"ζ = 0": [0, 0, 0, 44, 52, 53, 60, 70, 79, 82, 94, 110, 111, 123, 127, 134, 145, 152, 165, 168, 184, 187, 187, 188, 212, 222, 253, 254, 257, 261, 263, 273, 286, 310, 334, 345], "ζ = 1/4*": [25, 29, 41, 48, 52, 58, 66, 70, 80, 81, 90, 103, 112, 120, 124, 127, 144, 149, 166, 168, 180, 181, 190, 194, 214, 220, 250, 253, 256, 264, 267, 275, 281, 312, 333, 343], "ζ = 1/2": [44, 47, 48, 52, 60, 65, 71, 74, 82, 84, 84, 97, 104, 109, 121, 125, 143, 148, 164, 164, 179, 181, 191, 199, 216, 217, 249, 251, 255, 266, 271, 276, 278, 314, 333, 341]}, "(0, ζ, 0)": {"ζ = 0": [0, 0, 0, 44, 52, 53, 60, 70, 79, 81, 102, 107, 110, 123, 127, 135, 145, 152, 165, 168, 175, 184, 187, 190, 199, 222, 252, 254, 261, 263, 272, 286, 302, 325, 334, 345], "ζ = 1/4*": [17, 19, 30, 40, 52, 53, 58, 73, 76, 80, 102, 105, 110, 121, 127, 135, 146, 151, 164, 174, 176, 183, 185, 196, 198, 218, 252, 253, 262, 263, 276, 291, 300, 316, 338, 344], "ζ = 1/2": [30, 30, 36, 36, 52, 52, 64, 64, 78, 78, 103, 103, 114, 114, 132, 132, 148, 148, 169, 169, 181, 181, 190, 190, 207, 207, 252, 252, 263, 263, 291, 291, 301, 301, 342, 342]}, "(0, 0, ζ)": {"ζ = 0": [0, 0, 0, 44, 52, 53, 60, 70, 79, 81, 94, 107, 110, 127, 130, 134, 145, 152, 165, 168, 175, 184, 187, 188, 199, 222, 254, 257, 261, 262, 263, 286, 310, 315, 334, 345], "ζ = 1/4*": [20, 21, 37, 45, 54, 56, 67, 69, 79, 81, 97, 99, 109, 121, 124, 131, 150, 152, 165, 171, 173, 178, 185, 196, 208, 220, 245, 249, 262, 262, 270, 281, 315, 315, 335, 342], "ζ = 1/2": [34, 34, 46, 46, 57, 57, 70, 70, 86, 86, 98, 98, 104, 104, 123, 123, 152, 152, 168, 168, 177, 177, 187, 187, 216, 216, 240, 240, 262, 262, 276, 276, 315, 315, 337, 337]}}, "density_of_states": {"bin_width_cm-1": 20, "percent_of_modes": [0, 4, 9, 10, 9, 6, 5, 5, 7, 9, 6, 0, 7, 9, 2, 4, 4, 1]}, "mean_frequency_cm-1": 164, "mean_frequency_by_element_cm-1": {"In": 117, "Se": 145, "S": 230}, "debye_temperature_of_the_mean_frequency_K": 315, "widest_gap_cm-1": 18, "branch_groups": [{"branches": 18, "range_cm-1": [0, 153], "kinetic_energy_percent": {"In": 49, "Se": 39, "S": 12}}, {"branches": 8, "range_cm-1": [163, 222], "kinetic_energy_percent": {"Se": 36, "S": 36, "In": 28}}, {"branches": 8, "range_cm-1": [240, 325], "kinetic_energy_percent": {"S": 63, "Se": 26, "In": 11}}, {"branches": 2, "range_cm-1": [332, 345], "kinetic_energy_percent": {"S": 93}}], "zero_point_energy_meV_per_atom": 30.5, "vibrational_free_energy_meV_per_atom": {"50 K": 29, "100 K": 24, "200 K": 2, "298 K": -30, "600 K": -173, "1000 K": -422}, "vibrational_entropy_J_per_K_mol_atoms": {"50 K": 5.6, "100 K": 14.0, "200 K": 27.3, "298 K": 36.4, "600 K": 53.2, "1000 K": 65.8}, "isochoric_heat_capacity_J_per_K_mol_atoms": {"50 K": 8.6, "100 K": 16.0, "200 K": 21.7, "298 K": 23.4, "600 K": 24.5, "1000 K": 24.8}, "isochoric_specific_heat_at_298_K_J_per_g_K": 0.31, "mean_on_site_force_constant_N_per_m": {"In": 128, "Se": 122, "S": 114}, "rms_displacement_along_one_axis_at_298_K_Å": null, "rms_displacement_along_one_axis_at_0_K_Å": null, "rms_displacement_by_axis_at_298_K_Å": null}, "ground_state": {"method": "r²SCAN+rVV10", "program": "dft", "energy_above_hull_meV_per_atom": 94, "magnetic_order": "none"}, "notes_on_the_results": {"notes": ["No mode is imaginary at the wavevectors that were calculated. Between them the interpolation dips to 5i cm⁻¹ in a few modes, which is probably its own error. Calculated directly at q = (1/8, 0, 1/8), where it gave 5i, the lowest mode is 19 cm⁻¹.", "The optical frequencies at Γ are without the shift of the longitudinal modes, which takes none above the highest.", "The zone's boundary is listed only where a wave doubles the cell. The softest mode there has 49% of its kinetic energy on In, 38% on Se and 13% on S.", "The displacements are unsettled and may be far off, and the sums at 50 to 200 K are less sure than the rest, since they rest on the longest waves, which the interpolation makes too soft.", "The dispersion's lines are in the reciprocal axes of the conventional cell, and run from Γ up to the wave that doubles the primitive cell. A point with * is interpolated, which is least sure for the lowest branches, and can make a real mode imaginary. At ζ = 0 the longitudinal modes have their shift for that direction. Here the interpolation may well make the lowest modes too soft."]}, "run_times": {"this_property": ["r²SCAN+rVV10 single point, 2 runs (12 atoms, 96 k-points): 22 to 26 s each on 4 vCPUs (AMD EPYC).", "r²SCAN+rVV10 single point, 91 runs: from 12 s (12 atoms, 96 k-points) to 2.3 min (96 atoms, 12 k-points) on 16 vCPUs (AMD EPYC), summing to 56 min.", "r²SCAN DFPT permittivity and Born charges with their ground state (12 atoms, 48 k-points, further k-points of its own for the field's response): 29 s on 16 vCPUs (AMD EPYC).", "phonopy, phonon spectrum and thermal properties from given force constants (12 atoms): 6 s on 4 vCPUs (Intel Xeon).", "phonopy, phonon density of states from given force constants (12 atoms): 3 s on 4 vCPUs (Intel Xeon).", "phonopy, phonon dispersion from given force constants (12 atoms): 2 s on 4 vCPUs (Intel Xeon).", "Together these used 15 vCPU-hours."]}}